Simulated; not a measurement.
{"formula": "PuZnPO", "space_group": "R-3m", "property": "Bader charges", "method": {"name": "r²SCAN, with Bader's analysis of the density", "program": "our DFT code", "known_error": "In our tests on over 100 crystals, our DFT code's and VASP's mean charges of an element differed by 0.01 e in the median, and by about 0.3 e at most, in perchlorates, where our DFT code's match a calculation with all the electrons."}, "notes": ["A Bader charge is not an oxidation state: in a salt it's usually smaller, and in an alloy it also counts how the atoms share the space.", "Our own script averages the atoms' charges, and gives any maximum of the density on a bond between two like atoms of a non-metal or metalloid to those atoms.", "The values leave out spin–orbit coupling.", "The remaining notes are on the crystal's structure and ground state.", "A partly filled 5f shell has several states in r²SCAN, and a calculation can end in one that is up to 0.1 eV per atom above the lowest, with another gap and another ranking of the magnetic orders.", "r²SCAN puts the filled 5f levels of plutonium too high and the empty ones too low, so the real gap may be much wider than r²SCAN's.", "The ground state's two gaps alone don't show whether spin–orbit coupling has inverted the bands.", "r²SCAN can choose the wrong magnetic order, or give one to a crystal that really has none."], "caution": "The crystal's structure or ground state is in some doubt; see the notes after the results.", "values": {"mean_charges_e": {"Pu": 1.94, "Zn": 0.64, "P": -1.24, "O": -1.34}, "mean_basin_volumes_Å3": {"Pu": 19.1, "Zn": 13.3, "P": 23.5, "O": 13.2}}, "structure": {"cell": {"a": 3.947, "c": 30.783}, "sites": [["Pu", "6c", 0, 0, 0.1183], ["Zn", "6c", 0, 0, 0.3036], ["P", "6c", 0, 0, 0.3861], ["O", "6c", 0, 0, 0.1941]], "relaxed_in": "r²SCAN", "starting_structure": "a calculated one, made by putting other elements into a structure from the Materials Project or the Crystallography Open Database and relaxing it with the learned potential PET-OMat"}, "ground_state": {"method": "r²SCAN", "program": "our DFT code", "energy_above_hull_meV_per_atom": 0, "magnetic_order": "antiferromagnetic"}, "notes_on_the_results": {"notes": ["The remaining notes are on the crystal's structure and ground state.", "The ground state's moments on plutonium are the spins alone, without the orbital moments that spin–orbit coupling brings. The real moments on plutonium, and their order, may be quite different, or they may vanish.", "In its magnetic order, a distortion strains the crystal by up to 0.6% and shifts atoms by up to 0.02 Å, which is averaged out in the structure that is given."]}, "run_times": {"this_property": ["Our DFT code, r²SCAN single point with Bader charges (16 atoms, 144 k-points, spin-polarised): 64 s on 16 vCPUs (Intel Xeon)."]}}